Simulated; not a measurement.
{"formula": "Zr6ZnBi", "space_group": "Pm-3", "property": "orbital make-up of the electronic states", "method": {"name": "r²SCAN, with Löwdin's projections of the states", "program": "our DFT code", "known_error": "In our tests on 61 crystals, our DFT code and VASP agreed within 0.05 eV on a centre and 1 point on a share nine times in ten, but another choice of orbitals often changes a share by 10 to 60% of itself, and typically moves a centre by 0.1 eV, or by 0.3 for an early metal's d and 0.7 for a metal's p."}, "notes": ["Our DFT code projects the states on free atoms' orbitals, made orthogonal by Löwdin's method, and our own script averages over energy, so counts and shares are approximate.", "A shell's centre is the mean energy of the middle 80% of its filled states, over all its element's atoms, and its marks are the means around their 10% and 90% points. Its count includes its share of the bonds, so a formally empty shell has one too.", "In our tests against measurement (in arXiv:1505.05245 and arXiv:2007.11150), r²SCAN put the d states of Zn and Cd 1.6 to 3.2 eV too high.", "Energies are from the Fermi level, and states are counted down to −17 eV. A shell may have gaps between its marks, so its centre is a mean and needn't be a level. Weight in a distant band can pull a mark far out, and the centre too.", "Densities of states are of both spins, and are converged to about 5%, except beside narrow peaks and in dips. Those at the Fermi level are averaged over about 0.1 eV, so beside a steep edge they take in its tail.", "The rest of the states lies in shells that aren't named, such as most elements' outer s, or in no orbital, as between the atoms. Most metals' empty p shells aren't projected on, so their neighbours' counts and shares take in part of that weight.", "These states are calculated without spin–orbit coupling, which would split Bi 6p."], "caution": "The crystal's structure or ground state is in some doubt; see the notes after the results.", "structure": {"cell": {"a": 5.603}, "sites": [["Zr", "6f", 0.2426, 0, 0.5], ["Zn", "1a", 0, 0, 0], ["Bi", "1b", 0.5, 0.5, 0.5]], "relaxed_in": "r²SCAN", "starting_structure": "a calculated one from the Alexandria database"}, "values": {"filled_shells": {"Zr 4d": {"electrons_per_atom": 3.2, "centre_eV": -1.42, "lower_mark_eV": -3.7, "upper_mark_eV": -0.3}, "Zn 3d": {"electrons_per_atom": 9.9, "centre_eV": -6.86, "lower_mark_eV": -6.9, "upper_mark_eV": -6.8}, "Bi 6s": {"electrons_per_atom": 1.6, "centre_eV": -11.98, "lower_mark_eV": -12.1, "upper_mark_eV": -10.0}, "Bi 6p": {"electrons_per_atom": 3.6, "centre_eV": -3.83, "lower_mark_eV": -4.8, "upper_mark_eV": -1.6}}, "states_at_the_fermi_level_per_eV_per_atom": 0.94, "mean_states_per_eV_per_atom_in_ranges_from_the_fermi_level": {"−1.5 to 0 eV": 1.11, "−0.3 to 0 eV": 0.98, "0 to 0.3 eV": 1.05, "0 to 1.5 eV": 0.86}, "shares_at_the_fermi_level_percent": {"Zr 4d": 84, "Bi 6p": 4, "the rest": 11}, "states_at_the_fermi_level_per_eV_per_atom_of_its_element": {"Zr 4d": 1.05, "Zn 3d": 0.026, "Bi 6s": 0.029, "Bi 6p": 0.3}}, "ground_state": {"method": "r²SCAN", "program": "our DFT code", "energy_above_hull_meV_per_atom": 92, "magnetic_order": "ferromagnetic", "kind_of_order_is_decided_in_this_method": false}, "notes_on_the_results": {"notes": ["Within 1.5 eV of the Fermi level the density of states, per eV and atom and averaged over about 0.1 eV, is highest (1.65) at +0.60 eV. It stays above half of that from −1.88 to +0.83 eV, which reaches beyond those 1.5 eV. Within 1.5 eV of the Fermi level it is lowest (0.30) at +1.15 eV.", "The remaining notes are on the crystal's structure and ground state.", "The magnetic order is undecided, since a rougher run with opposed spins, which are slight within the atomic spheres, ended near or below parallel spins and wasn't followed up. DFT often gives a metal weak moments that the real one lacks, so this one's may not be real."]}, "run_times": {"this_property": ["Our DFT code, r²SCAN single point with density of states (8 atoms, 7×7×7 k-mesh, 12×12×12 k-mesh for the density of states, spin-polarised): 24 s on 16 vCPUs (AMD EPYC)."]}}